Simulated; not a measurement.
{"formula": "Al4SiC4", "space_group": "P6_3mc", "property": "point defect", "of": {"defect": "P on Si's site"}, "method": {"name": "r²SCAN supercell at one k-point, searched from several starting structures in PBEsol, corrected for its size, and set against HSE06's band edges", "program": "VASP 6.6.1, with our DFT code for the band edges and the permittivity, and pydefect 0.10.1 for the correction", "known_error": "Twenty donors' levels were 0.15 eV from measured ones on average, but the seven deeper than 0.1 eV were 0.4 off and the worst 1.4; formation energies were 0.5 eV off for Schottky and Frenkel pairs, nearly all in halides, and a like calculation of neutral oxygen vacancies was 0.8 eV off."}, "notes": ["Charges from +1 to −1 were calculated, in a supercell of 126 atoms whose images lie 8.7 Å apart. There, at one mean-value k-point, away from Γ, VASP relaxed eleven defect structures with PBEsol, and then, with r²SCAN, the best at each charge that the defect held. A relaxation stops, often at its first step in the second functional, once it is predicted to gain under 4 meV more in the first or 8 meV in the second, and that gain is counted. One that runs out of steps may have up to 50 meV left. The size correction (after Kumagai and Oba) uses a static permittivity of 13.6 to 16.2 by axis.", "Aligned by the mean electrostatic potential, HSE06's valence-band top lies 0.50 eV below r²SCAN's, and its conduction-band bottom 0.03 eV below r²SCAN's, whose gap is 1.47 eV with the supercell's settings. Unless it is said below, a deep level stays put while those edges move, so its depth changes by that edge's shift.", "Only the nearest neighbours are listed, so longer bonds may be left out.", "The remaining notes are on the crystal's structure and ground state.", "The gap in r²SCAN is typically 20 to 30% too narrow, by our tests."], "caution": "Some of these results are doubtful; see the notes after them.", "values": {"host_band_gap_eV": 1.94, "stable_charges": [1, 0], "transition_levels": [{"charges": "+1/0", "above_valence_band_eV": 1.91, "below_conduction_band_eV": 0.02, "kind": "shallow donor"}], "formation_energy_with_fermi_level_at_valence_band_top_eV": {"+1": 0.4, "0": 2.31}, "formation_energy_with_fermi_level_in_mid_gap_eV": 1.37, "growth_for_these_energies": {"favours_the_defect": "most", "chemical_potentials_from_elements_at_0_K_eV": {"P": -1.11, "Si": -0.6}, "in_equilibrium_with": ["the phases into which the crystal would decompose, in its place", "elemental C", "solid Al₄C₃ from the Materials Project", "solid SiC from the Materials Project", "solid AlP from the Materials Project"]}}, "structure": {"cell": {"a": 3.276, "c": 21.689}, "sites": [["Al", "2a", 0, 0, 0], ["Al", "2b", "1/3", "2/3", 0.0849], ["Al", "2b", "1/3", "2/3", 0.3035], ["Al", "2b", "1/3", "2/3", 0.8956], ["Si", "2a", 0, 0, 0.1858], ["C", "2a", 0, 0, 0.1], ["C", "2a", 0, 0, 0.3488], ["C", "2b", "1/3", "2/3", 0.2132], ["C", "2b", "1/3", "2/3", 0.9836]], "relaxed_in": "r²SCAN", "starting_structure": "a measured one from the Crystallography Open Database"}, "ground_state": {"method": "r²SCAN", "program": "our DFT code", "energy_above_hull_meV_per_atom": 51, "magnetic_order": "none"}, "notes_on_the_results": {"notes": ["The level (+1/0) is shallow: no deeper state of its electron was found by a search that began in PBEsol, and a hydrogen-like model with a calculated band mass of 0.34 free-electron masses binds it by roughly 0.022 eV.", "At a charge of +1, it has 4 C at 1.77 to 1.92 Å, where Si had 4 C at 1.86 to 1.98 Å.", "These energies put the crystal 51 meV per atom above its competing phases of other formulas, so it is taken as level with them, which narrows the chemical potentials' range or fixes them.", "At a charge of −1 the extra electrons spread widely from each of the search's usual starting structures that settled in PBEsol, whose conduction band lies too low. So four distorted starting structures were relaxed again at a k-point where that band lies 1.12 eV higher. The lowest structure that kept those electrons localised was relaxed in r²SCAN at the usual k-point, and kept them there too.", "With the Fermi level at the valence-band top, the formation energy is 5.63 eV at a charge of −1. By these runs that charge is never stable, and in a larger cell the defect may not keep it.", "No growth is in equilibrium with so unstable a crystal. Its own atoms' chemical potentials are on average 0.05 eV higher than those that are used, and one element's may be many times that, which would shift the formation energies, but not the levels.", "The remaining notes are on the crystal's structure and ground state.", "Learned potentials relaxed some other structures of this formula and put them higher, and DFT didn't calculate them, so one may still be lower."]}, "run_times": {"this_property": ["Our DFT code, r²SCAN single point (18 atoms, 98 k-points): 9 s on 4 vCPUs (Intel Xeon).", "Our DFT code, HSE06 single point (18 atoms, 128 k-points): 42 s on 16 vCPUs (AMD EPYC).", "Our DFT code, r²SCAN single point with band energies (18 atoms, 162 k-points, bands at 4 k-points): 12 s on 4 vCPUs (AMD EPYC).", "Our DFT code, r²SCAN DFPT Γ-point phonons, permittivity and Born charges with their ground state (18 atoms, 128 k-points, further k-points of its own for the field's response): 30 s on 16 vCPUs (AMD EPYC).", "pydefect, finite-size charge corrections, 11 runs: 2 to 4 s each on 4 vCPUs (AMD EPYC), summing to 39 s.", "Its runs, timed or not, include those on the perfect crystal, and any on an element, but not those behind its hull of competing phases."]}}